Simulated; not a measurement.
{"formula": "BaAl2O4", "space_group": "P6_322", "property": "core-level shift in X-ray photoemission", "of": {"line": "Al 2p", "reference": "aluminium, in space group 225"}, "method": {"name": "r²SCAN without spin–orbit coupling, with a core electron taken out of one atom in a supercell of 42 atoms, and the valence electrons relaxed (ΔSCF). Our own script subtracts the reference crystal's result", "program": "VASP 6.6.1, with our DFT code and pydefect 0.10.1 for a charged supercell's images", "known_error": "In our tests on 16 lines of oxides with a gap, 11 shifts were 0.4 to 1.5 eV above the measured ones, by 1.1 on average, and the others, which were Ti's and those of the narrow-gap Bi₂O₂Se, were up to 0.8 below them."}, "notes": ["The hole leaves the supercell charged. The screening part includes a correction of +0.84 eV for its periodic images, with the electrons' permittivity of 2.8 to 2.9 that our DFT code gives in r²SCAN.", "Where Al is bonded to oxygen or fluorine, as here, its line is less sure than usual. In our tests on oxides, a second code's shifts differed from VASP's by 0.3 to 0.5 eV.", "Counted from the valence band's top, as the known error's measurements of such crystals are too, a shift tells as much of that top as of the atom's charge. Counted from the Fermi level, as most spectra are, the line would lie higher by up to that top's real distance from the conduction band. The top is r²SCAN's, whose error differs between kinds of state, so a small shift between two crystals with unlike tops may be the functional's.", "A positive shift is a higher binding energy than the reference's. The initial-state part is from the level's depth in the ground state, and the screening part is positive where the hole is screened less well than in the reference. Satellites, vibrations and surfaces are left out.", "The level's depth is from the crystal's own cell, and the screening part from two runs of the supercell with the same settings, with the hole and without. There the hole's atom is a species of its own, and the others may have softer PAW files.", "The reference was calculated at its measured structure.", "The remaining notes are on the crystal's structure and ground state.", "The gap in r²SCAN is typically 20 to 30% too narrow, by our tests."], "values": {"binding_energy_from_the_valence_band_top_eV": 71.08, "binding_energy_shift_eV": -1.62, "initial_state_part_eV": -4.29, "screening_part_eV": 2.67, "counted_from": "the valence band's top", "reference_counted_from": "the Fermi level"}, "structure": {"cell": {"a": 5.203, "c": 8.895}, "sites": [["Ba", "2b", 0, 0, 0.25], ["Al", "4f", "1/3", "2/3", 0.0541], ["O", "2c", "1/3", "2/3", 0.25], ["O", "6g", 0.6463, 0, 0]], "relaxed_in": "r²SCAN", "starting_structure": "a calculated one from the Materials Project"}, "ground_state": {"method": "r²SCAN", "program": "our DFT code", "energy_above_hull_meV_per_atom": 0, "magnetic_order": "none"}, "run_times": {"this_property": ["Our DFT code, r²SCAN DFPT permittivity and Born charges with their ground state (14 atoms, 75 k-points, 75-point k-mesh for the density and further k-points of its own for the field's response): 8 s on 16 vCPUs (AMD EPYC).", "pydefect, image-charge correction: 3 s on 4 vCPUs (Intel Xeon).", "Its runs, timed or not, include those on its reference."]}}